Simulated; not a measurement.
{"reaction": "[Si(OH)₄] + C₂H₅NO₂ ⇌ [Si(C₂H₄NO₂)(OH)₃] + H₂O", "what": "Exchange of hydroxide, oxide or water for C₂H₅NO₂, to give Si(IV) with 1 × acetohydroxamate, at a net charge of 0", "ligand": {"name": "acetohydroxamate", "as_a_neutral_molecule": "C₂H₅NO₂", "SMILES_without_its_movable_protons,_and_with_its_donors_numbered": "CC(=[O:1])[N-:3][O-:2]"}, "about": "An equilibrium in water at 25 °C and infinite dilution, of the sort that decides what wet etches, cleans and polishes dissolve and keep in solution. A complex here has one central atom, and is given in its lowest form found, with whatever number of bound waters that has. Ions and ligands are crossed to fill series, so many of these species would really precipitate, polymerise or react further, or form too slowly to be seen, and none of that is considered.", "series": ["Exchange of hydroxide, oxide or water for C₂H₅NO₂, to give M(IV) with 1 × acetohydroxamate, at a net charge of 0", "Exchange of hydroxide, oxide or water for L, with a charge of 0, to give Si(IV) with 1 × L, at a net charge of 0", "Exchange of hydroxide, oxide or water for C₂H₅NO₂, to give Si(IV) with n × acetohydroxamate, at a net charge of 0", "Exchange of hydroxide, oxide or water for C₂H₅NO₂, to give Si(IV) with 1 × acetohydroxamate, at a net charge of q"], "method": {"solvent": "There are two models of the water, both inside a continuum. The fuller one gives each solute 12 explicit outer waters, beyond any that are bound to its centre. The other has no outer waters. The continuum has no hydrogen bonds, and hydrates small or highly charged ions too weakly, so without outer waters a reaction that neutralises charge is often too favourable by many powers of ten.", "structures": "The learned potential OrbMol-v2, with a cheap continuum and corrections from DFT, searched the number of bound waters, the donors, the protons' places, the shape and the conformation. The lowest forms were then relaxed in B3LYP-D4 by PySCF, in C-PCM water with SMD's radii, with def2-SVP on H to F, def2-TZVP on heavier atoms (less the main groups' f functions), and diffuse functions on N, chalcogens and halogens. They were ranked by their free energy in ωB97M-V, the main method, less 8 kJ/mol for each bound water, which is our estimate of its gain from outer waters. The lowest was given outer waters, as were any close second and any likely form with one or two more bound waters, which may last only among outer ones. The lowest of those was then taken, by that method and the potential's vibrations, or by DFT's own where those were in doubt. It's used in every method. The model with no outer waters uses the form from which that cluster was begun, which needn't be its own lowest. Except under its clusters, a species is described below as it is with no outer waters.", "outer_waters": "The learned potential searched about 250 arrangements of the outer waters on that form, and B3LYP-D4 relaxed the whole of the likeliest cluster in which the solute keeps its protons and ligands. Its vibrations are from one-sided differences of DFT's forces, less the potential's estimate of their anharmonic error. A solute X has the chemical potential of X(H₂O)₁₂, less that of (H₂O)₁₂ at a twelfth of the liquid's concentration. One minimum so stands for the liquid's many arrangements. Bound waters may come off as it relaxes, which leaves more than 12 outer ones, and those further ones are subtracted at water's own chemical potential. The solute's conformation isn't searched again among the waters, so it may keep an inner hydrogen bond that they would really open. A free ligand, or an ion with only water's ligands, usually has the mean of two or three independent searches. Any CCSD(T) value with outer waters is ωB97M-V's, plus what CCSD(T) changes in the reaction without them, in which each proton is for this counted as H₃O⁺ less H₂O. There is none if a species has another form among the waters.", "free_energies": "All methods share the terms for nuclear motion: a rigid rotor with B3LYP-D4's unscaled harmonic vibrations, from differences of its forces, with Grimme's free-rotor entropy for modes under about 100 cm⁻¹. Small imaginary wavenumbers, which waters' nearly free turns often give, count as real. The terms include the spin's multiplicity and the symmetry number, which for a complex and its clusters is that of its donors on the nearest ideal polyhedron, halved if it's chiral and its ligand isn't. A linear complex has the whole molecule's, if that is larger. Other forms, conformers and orbital degeneracy aren't counted. Solutes are at 1 mol/L, and water is the pure liquid.", "energies": "Final energies are single points by PySCF, in the def2-TZVPD basis with density fitting, in SMD's continuum of water at 25 °C, with SMD18's radii for Br and I and at least 2 Å for each metal. Elements past Kr have def2's scalar-relativistic core potentials, and there is no other relativity, no spin–orbit coupling and no counterpoise correction. The second continuum is C-PCM, with 1.2 times the van der Waals radii (1.32 Å for H, and at least 2.4 Å for metals) and no surface tensions. The values in a vacuum are on the same structures. There most ions with two or more negative charges don't bind their last electrons, which only the basis holds in. CCSD(T) is a composite estimate of its basis limit in a vacuum, with ωB97M-V's solvation energy added: Hartree–Fock in quadruple zeta, MP2's correlation extrapolated from triple and quadruple zeta (both by PySCF), and Psi4's DLPNO-CCSD(T) less its local MP2 in triple zeta, with its normal cut-offs, but for a tight one on pairs and looser ones on triples. The bases are jun-cc-pV(n+d)Z for H, B to F and Al to Cl, cc-pwCVnZ for the d block, and aug-cc-pwCVnZ less its highest diffuse shell for the heavier p block, with core potentials from Cu on. The d block's outer cores and the heavier p block's d shells are correlated, and other cores are frozen. On 14 small reactions of ours, the local approximation was 0.014 eV (0.6% of their mean size) from canonical CCSD(T) on average, and at most 0.04 eV (3%), and bound every complex a little too weakly.", "water": "With outer waters, a water molecule's chemical potential is the step from (H₂O)₁₂ to (H₂O)₁₃, by the means of about 16 searches of each. Without them, it's that of one molecule in the continuum, at 55.34 mol/L.", "properties": "Charges, spins and Wiberg's bond orders are of ωB97M-V's orbitals in SMD, in intrinsic atomic orbitals that are built on the free atoms' Hartree–Fock orbitals. The frontier levels are that calculation's too, where the lowest empty one is often a diffuse state, and the dipole is about the centre of mass.", "tests": "Of 464 species that were searched again with twice the starts, 13 came out over 14 kJ/mol lower with outer waters, which is 2.5 powers of ten in a constant, and 13 as much higher. The largest fall was 25 kJ/mol. Of 925 searches of outer waters on ions that had several, 1 ended over 25 kJ/mol above their middle one, or the lower of two. Such a stray is left out, but wouldn't be noticed in a complex with a ligand, which nearly always has only one. In 189 reactions with no outer waters, ωB97M-V/def2-QZVPPD was 2.9 kJ/mol from the main method on average (4.2% of their free energies' mean size). In 189 reactions with no outer waters, ωB97M-V by Psi4 was 0.9 kJ/mol from the main method on average (1.3% of their free energies' mean size).", "runs": "The runs below include those on rival forms, whose warnings needn't apply to the forms that are used."}, "results": [{"model": "with 12 outer waters", "equation": "[Si(OH)₄] + C₂H₅NO₂ ⇌ [Si(C₂H₄NO₂)(OH)₃] + H₂O", "known_error": "We found too few measured constants of this sort to check it. As a rough guide, this is the check of our binding constants. Against 553 binding constants that were measured, or follow from measured constants, ωB97M-V's values with 12 outer waters were 2.5 powers of ten off on average (50% of their mean size), with a mean error of +1.8.", "scatter": "Independent searches of one solute's outer waters scatter by about 6 kJ/mol, which here is a standard deviation of about 1.3 in the value.", "log₁₀ K of exchange": {"ωB97M-V": -1.7, "PBE0-D3(BJ)": -3.0, "r²SCAN-D4": -2.0, "CCSD(T)": -1.6}, "agreement": "The 4 methods agree in sign, and span 1.4, or 82% of ωB97M-V's value. They share the structures and the model of the water, whose errors aren't in that spread."}, {"model": "with no outer waters", "equation": "[Si(OH)₄] + C₂H₅NO₂ ⇌ [Si(C₂H₄NO₂)(OH)₃] + H₂O", "known_error": "We found too few measured constants of this sort to check it. As a rough guide, this is the check of our binding constants. Against 553 binding constants that were measured, or follow from measured constants, ωB97M-V's values with no outer waters were 9.3 powers of ten off on average (185% of their mean size), with a mean error of +9.3.", "log₁₀ K of exchange": {"ωB97M-V": -1.5, "PBE0-D3(BJ)": -2.0, "r²SCAN-D4": -1.8, "LC-ωPBE-D3(BJ)": -1.4, "CCSD(T)": -1.4}, "agreement": "The 5 methods agree in sign, and span 0.6, or 40% of ωB97M-V's value. They share the structures and the model of the water, whose errors aren't in that spread.", "in_another_continuum": {"ωB97M-V in C-PCM": -2.2}}], "free_energy's_parts_kJ_per_mol": {"ωB97M-V energy in a vacuum": 3.2, "ωB97M-V SMD solvation": -17.0, "B3LYP-D4 nuclear motion, with spin and symmetry": 22.3, "total with no outer waters": 8.5, "ωB97M-V change to the model with outer waters": 1.1, "total with 12 outer waters": 9.6}, "species": [{"species": "[Si(OH)₄]", "spin": "singlet", "coordination_number": 4, "shape": "tetrahedral", "bonds_to_the_centre": [{"donor": "OH", "B3LYP-D4_lengths_Å": [1.635, 1.635, 1.635, 1.635], "ωB97M-V_bond_orders": [0.75, 0.75, 0.75, 0.75]}], "ωB97M-V_charges_e": {"Si": 1.97, "OH, on average": -0.49}, "most_positive_proton": {"on": "O", "ωB97M-V_charge_e": 0.426, "B3LYP-D4_bond_length_Å": 0.969}, "ωB97M-V_levels_eV": {"highest filled": -11.396, "lowest empty": 0.559}, "ωB97M-V_dipole_D": 0.03, "ωB97M-V_SMD_solvation_energy_kJ_per_mol": -68.9, "CCSD_T1_diagnostic": 0.011, "B3LYP-D4_zero_point_energy_kJ_per_mol": 148.4, "B3LYP-D4_symmetric_stretch_of_the_bonds_to_the_centre_cm⁻¹": 768, "symmetry_number": 12, "searched": {"relaxations by the learned potential": 264, "constitutions ranked by DFT": 4, "forms that DFT began to relax": 3}, "its_clusters_with_outer_waters": [{"hydrogen_bonds_given_to_the_outer_waters": 4, "hydrogen_bonds_taken_from_them": 5, "ωB97M-V_charge_on_them_e": 0.13, "B3LYP-D4_bonds_to_the_centre_Å": {"OH": [1.63, 1.635, 1.639, 1.642]}, "ωB97M-V_chemical_potential_less_that_with_no_outer_waters_kJ_per_mol": 4.4}, {"hydrogen_bonds_given_to_the_outer_waters": 4, "hydrogen_bonds_taken_from_them": 4, "ωB97M-V_charge_on_them_e": 0.17, "B3LYP-D4_bonds_to_the_centre_Å": {"OH": [1.634, 1.635, 1.635, 1.64]}, "ωB97M-V_chemical_potential_less_that_with_no_outer_waters_kJ_per_mol": -0.4}, {"hydrogen_bonds_given_to_the_outer_waters": 4, "hydrogen_bonds_taken_from_them": 4, "ωB97M-V_charge_on_them_e": 0.17, "B3LYP-D4_bonds_to_the_centre_Å": {"OH": [1.622, 1.634, 1.637, 1.65]}, "ωB97M-V_chemical_potential_less_that_with_no_outer_waters_kJ_per_mol": -0.3}]}, {"species": "C₂H₅NO₂", "spin": "singlet", "the_ligands'_movable_protons_are_on": {"amide N": 1, "O on N": 1}, "most_positive_proton": {"on": "O", "ωB97M-V_charge_e": 0.414, "B3LYP-D4_bond_length_Å": 0.982}, "ωB97M-V_most_negative_donor's_charge_e": -0.68, "ωB97M-V_levels_eV": {"highest filled": -9.437, "lowest empty": 1.103}, "ωB97M-V_dipole_D": 4.94, "ωB97M-V_SMD_solvation_energy_kJ_per_mol": -39.8, "CCSD_T1_diagnostic": 0.0153, "B3LYP-D4_zero_point_energy_kJ_per_mol": 201.1, "symmetry_number": 1, "searched": {"relaxations by the learned potential": 132, "constitutions ranked by DFT": 3, "forms that DFT began to relax": 4}, "its_clusters_with_outer_waters": [{"hydrogen_bonds_given_to_the_outer_waters": 2, "hydrogen_bonds_taken_from_them": 3, "ωB97M-V_charge_on_them_e": -0.04, "ωB97M-V_chemical_potential_less_that_with_no_outer_waters_kJ_per_mol": 6.0}, {"hydrogen_bonds_given_to_the_outer_waters": 2, "hydrogen_bonds_taken_from_them": 3, "ωB97M-V_charge_on_them_e": 0.0, "ωB97M-V_chemical_potential_less_that_with_no_outer_waters_kJ_per_mol": 9.5}, {"hydrogen_bonds_given_to_the_outer_waters": 2, "hydrogen_bonds_taken_from_them": 3, "ωB97M-V_charge_on_them_e": -0.02, "ωB97M-V_chemical_potential_less_that_with_no_outer_waters_kJ_per_mol": 3.8}]}, {"species": "[Si(C₂H₄NO₂)(OH)₃]", "spin": "singlet", "coordination_number": 5, "shape": "trigonal bipyramidal", "opposite_each_other": ["OH and carbonyl O of C₂H₄NO₂"], "bonds_to_the_centre": [{"donor": "O on N of C₂H₄NO₂", "B3LYP-D4_lengths_Å": [1.742], "ωB97M-V_bond_orders": [0.59]}, {"donor": "carbonyl O of C₂H₄NO₂", "B3LYP-D4_lengths_Å": [1.96], "ωB97M-V_bond_orders": [0.38]}, {"donor": "OH", "B3LYP-D4_lengths_Å": [1.659, 1.66, 1.688], "ωB97M-V_bond_orders": [0.71, 0.72, 0.65]}], "ωB97M-V_charges_e": {"Si": 1.88, "C₂H₄NO₂": -0.32, "OH, on average": -0.52}, "the_ligands'_movable_protons_are_on": {"amide N": 1}, "most_positive_proton": {"on": "O", "ωB97M-V_charge_e": 0.412, "B3LYP-D4_bond_length_Å": 0.969}, "ωB97M-V_levels_eV": {"highest filled": -9.859, "lowest empty": 0.724}, "ωB97M-V_dipole_D": 9.65, "ωB97M-V_SMD_solvation_energy_kJ_per_mol": -94.9, "CCSD_T1_diagnostic": 0.0145, "B3LYP-D4_zero_point_energy_kJ_per_mol": 295.7, "symmetry_number": 1, "searched": {"relaxations by the learned potential": 176, "constitutions ranked by DFT": 27, "forms that DFT began to relax": 9}, "other_forms": [{"form": "[Si(C₂H₄NO₂)(OH)₃]", "spin": "singlet", "shape": "tetrahedral", "donors": {"O on N of C₂H₄NO₂": 1, "OH": 3}, "the_ligands'_movable_protons_are_on": {"amide N": 1}, "free_energy_above_it_with_no_outer_waters_kJ_per_mol": {"ωB97M-V": 6.9, "PBE0-D3(BJ)": 6.9, "r²SCAN-D4": 6.9, "LC-ωPBE-D3(BJ)": 8.6}}], "B3LYP-D4_harmonic_wavenumbers_cm⁻¹": "79 108 146 173 206 263 290 311 359 369 392 408 420 436 456 544 646 648 704 747 787 850 901 908 944 1007 1041 1054 1131 1319 1367 1412 1425 1571 1635 3051 3138 3169 3590 3804 3812 3826", "B3LYP-D4_atoms_Å": "Si 0.000 0.000 0.000; C -1.885 0.243 3.710; C -1.019 0.248 2.505; O -1.391 -0.190 1.368; N 0.213 0.712 2.532; O 0.897 0.641 1.349; H -1.369 0.674 4.577; H -2.180 -0.795 3.929; H -2.798 0.818 3.493; O -0.147 -1.643 -0.173; O 1.330 0.168 -1.026; O -1.018 1.030 -0.812; H 0.719 1.098 3.328; H 0.446 -2.014 -0.844; H 1.586 1.074 -1.248; H -1.881 1.183 -0.402", "forms_compared_with_outer_waters": {"about": "Each is from its own search, and as DFT left it. Their free energies are by ωB97M-V and the learned potential's vibrations, and are unsure by about 10 kJ/mol. ", "forms": [{"form": "[Si(C₂H₄NO₂)(OH)₃]", "spin": "singlet", "shape": "trigonal bipyramidal", "donors": {"carbonyl O of C₂H₄NO₂": 1, "O on N of C₂H₄NO₂": 1, "OH": 3}, "the_ligands'_movable_protons_are_on": {"amide N": 1}, "free_energy_kJ_per_mol": 0}, {"form": "[Si(C₂H₄NO₂)(OH)₃]", "spin": "singlet", "shape": "tetrahedral", "donors": {"O on N of C₂H₄NO₂": 1, "OH": 3}, "the_ligands'_movable_protons_are_on": {"amide N": 1}, "free_energy_kJ_per_mol": 14}]}, "its_clusters_with_outer_waters": [{"hydrogen_bonds_given_to_the_outer_waters": 3, "hydrogen_bonds_taken_from_them": 4, "ωB97M-V_charge_on_them_e": -0.02, "B3LYP-D4_bonds_to_the_centre_Å": {"O on N of C₂H₄NO₂": [1.726], "carbonyl O of C₂H₄NO₂": [1.964], "OH": [1.649, 1.667, 1.697]}, "ωB97M-V_chemical_potential_less_that_with_no_outer_waters_kJ_per_mol": -0.3}], "the_first_cluster's_B3LYP-D4_atoms_Å": "Si 0.000 0.000 0.000; C -2.485 0.023 3.341; C -1.428 0.113 2.303; O -1.660 0.016 1.051; N -0.165 0.301 2.612; O 0.686 0.349 1.545; H -2.064 0.127 4.349; H -2.993 -0.949 3.247; H -3.228 0.815 3.164; O -0.354 -1.575 -0.337; O 1.573 0.149 -0.618; O -0.681 1.175 -0.967; H 0.321 0.293 3.523; H 0.262 -2.084 -0.943; H 1.708 0.221 -1.595; H -1.623 1.347 -0.819; O 1.098 -3.072 -1.967; H 1.033 -2.633 -2.849; H 2.059 -3.100 -1.746; O 0.743 -1.652 -4.311; H 1.240 -0.842 -4.040; H 1.193 -1.971 -5.108; O 3.422 -1.336 0.834; H 2.891 -1.785 1.540; H 2.768 -0.810 0.314; O 2.039 -2.462 2.919; H 1.124 -2.683 2.624; H 1.949 -1.678 3.500; O -0.489 -3.094 1.959; H -0.504 -2.620 1.094; H -0.558 -4.033 1.735; O 1.975 0.021 4.318; H 2.684 0.420 3.749; H 2.254 0.157 5.235; O 1.459 3.052 -3.709; H 2.195 3.619 -3.984; H 1.235 3.338 -2.785; O 0.740 3.579 -1.129; H 1.525 3.340 -0.592; H 0.172 2.779 -1.062; O 3.759 -3.115 -1.214; H 4.028 -3.981 -0.874; H 3.715 -2.525 -0.418; O 3.873 0.883 2.541; H 3.531 1.557 1.915; H 3.868 0.067 1.990; O 2.116 0.469 -3.266; H 3.072 0.367 -3.389; H 1.917 1.420 -3.484; O 2.880 2.383 0.319; H 2.469 1.547 -0.020; H 3.681 2.499 -0.214"}], "run_times": ["a search by a learned potential (OrbMol-v2, with a cheap continuum), with single points by B3LYP-D4 in C-PCM water in PySCF, 3 runs (3 to 15 atoms): 18 to 54 s each on 8 vCPUs (AMD EPYC, Intel Xeon).", "relaxation of the likeliest forms by B3LYP-D4 in C-PCM water, in PySCF, 3 runs (3 to 10 atoms): 17 to 96 s each on 4 vCPUs (AMD EPYC).", "a search by a learned potential (OrbMol-v2, with a cheap continuum), with single points and forces by B3LYP-D4 in C-PCM water in PySCF, 2 runs (15 to 22 atoms): 92 to 603 s each on 8 vCPUs (AMD EPYC).", "vibrations by B3LYP-D4 in C-PCM water, in PySCF, 3 runs (3 to 10 atoms): 5 to 109 s each on 4 vCPUs (AMD EPYC).", "def2-TZVPD single points in PySCF, in four functionals in SMD water, and in ωB97M-V also in C-PCM and a vacuum, 11 runs (3 to 16 atoms): 11 to 336 s each on 4 vCPUs (AMD EPYC, Intel Xeon).", "a search for forms with more bound waters by a learned potential (OrbMol-v2, with a cheap continuum), with single points by B3LYP-D4 in C-PCM water in PySCF, 2 runs (15 to 19 atoms): 31 to 43 s each on 8 vCPUs (AMD EPYC, Intel Xeon).", "a search of outer waters by a learned potential (OrbMol-v2, with a cheap continuum), 8 runs (45 to 52 atoms): 607 to 931 s each on 32 vCPUs (AMD EPYC, Intel Xeon).", "relaxation with outer waters by B3LYP-D4 in C-PCM water, in PySCF, 8 runs (45 to 52 atoms): 311 to 844 s each on 16 vCPUs (AMD EPYC, Intel Xeon).", "vibrations with outer waters by B3LYP-D4 in C-PCM water, in PySCF, 8 runs (45 to 52 atoms): 1,275 to 1,826 s each on 32 vCPUs (AMD EPYC, Intel Xeon).", "def2-TZVPD single points in PySCF, in three functionals in SMD water, 8 runs (45 to 52 atoms): 548 to 1,029 s each on 16 vCPUs (AMD EPYC, Intel Xeon).", "relaxation of the likeliest forms by B3LYP-D4 in C-PCM water, in PySCF (19 atoms): 368 s on 8 vCPUs (AMD EPYC).", "vibrations by B3LYP-D4 in C-PCM water, in PySCF, 2 runs (16 atoms): 155 to 193 s each on 16 vCPUs (AMD EPYC, Intel Xeon)."]}